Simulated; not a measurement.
{"formula": "ZnBeS2", "space_group": "Pna2_1", "property": "relaxed structure and formation energy", "method": {"name": "r²SCAN", "program": "dft", "known_error": "On compounds other than oxides and halides in our tests, it missed measured formation enthalpies by 0.06 eV per atom and volumes by 1.6% on average. Its competing phases and elements may have used any of our builds. Put on one zero, their energies agreed within 0.13 meV per atom in nine of ten, but about one magnetic run in fifty ended in another state."}, "notes": ["A learned potential took the relaxation's first steps, and DFT finished it. No distortion of lower symmetry was looked for, except any that an order of spins or orbitals brings, so the crystal may be unstable against one.", "The hull is built from a list of measured and predicted phases of these elements, in the same method. Most of those were relaxed by a learned potential and then loosely by DFT, which in a few left the potential's cell as it was.", "A label such as S1 counts that element's sites, in the structure's order.", "The formation energy is relative to hcp Zn, hcp Be and orthorhombic S₈.", "The gap in r²SCAN is typically 20 to 30% too narrow, by our tests."], "values": {"formation_energy_eV_per_atom": -1.088, "energy_above_hull_meV_per_atom": 14, "cohesive_energy_eV_per_atom": 3.88, "band_gap_eV": 4.03, "gap_is_direct": false, "least_direct_gap_eV": 4.06, "density_g_per_cm3": 3.42, "volume_Å3_per_atom": 16.82, "magnetic_order": "none", "dimensions_of_bonding": 3, "is_polar": true, "nearest_neighbours_Å": {"Be–S": 2.11, "Zn–S": 2.32}, "neighbours": {"Zn": "4 S (1 at 2.32 and 3 at 2.33 Å) [ZnS₄ tetrahedron]", "Be": "4 S (1 at 2.11, 2 at 2.12 and 1 at 2.13 Å) [BeS₄ tetrahedron]", "S1": "2 Be at 2.11 and 2.13 Å and 2 Zn at 2.32 and 2.33 Å", "S2": "2 Be at 2.12 Å and 2 Zn at 2.33 Å"}, "shortest_distances_of_other_pairs_Å": {"Zn–Be": 3.55, "Be–Be": 3.6, "Zn–Zn": 3.62}, "lowest_mixture_of_other_formulas": [{"formula": "BeS", "space_group": "F-43m", "share_of_atoms": 0.5, "formation_energy_eV_per_atom": -1.222, "structure_is_from": "the Materials Project"}, {"formula": "ZnS", "space_group": "F-43m", "share_of_atoms": 0.5, "formation_energy_eV_per_atom": -0.982, "structure_is_from": "the Materials Project"}], "energy_above_that_mixture_meV_per_atom": 14}, "structure": {"cell": {"a": 6.238, "b": 7.251, "c": 5.95}, "sites": [["Zn", "4a", 0.0877, 0.1239, 0], ["Be", "4a", 0.077, 0.6255, 0.0015], ["S", "4a", 0.0669, 0.6096, 0.6447], ["S", "4a", 0.0988, 0.1404, 0.6093]], "relaxed_in": "r²SCAN", "before_relaxation": {"source": "a calculated one from the Alexandria database", "space_group": "Pna2_1", "cell": {"a": 6.27, "b": 7.296, "c": 5.981}, "sites": [["Zn", "4a", 0.0883, 0.1239, 0], ["Be", "4a", 0.0765, 0.6255, 0.0017], ["S", "4a", 0.0654, 0.6083, 0.6463], ["S", "4a", 0.0999, 0.1416, 0.6077]]}}, "notes_on_the_results": {"notes": ["Through its 4 S, Zn shares corners with 4 Zn (Zn–S–Zn 102 to 103°) and 8 Be. Through its 4 S, Be shares corners with 8 Zn and 4 Be (Be–S–Be 116 to 117°).", "Another structure of this formula, one from the Materials Project in space group R3m, lies 37 meV per atom above the crystal.", "No moments survive from a start with parallel spins.", "The band gap is indirect, from Γ to a point near k = (0, 0, 0.36). The least direct gap lies at Γ. Here k is in the reciprocal axes of the conventional cell."]}, "run_times": {"relaxation_and_ground_state": ["The learned potential PET-MAD, first guess at the structure, which DFT may not use (16 atoms): 10 s on 4 vCPUs (AMD EPYC).", "r²SCAN single point, 2 runs (16 atoms): 10 s (36 k-points, spin-polarised) and 17 s (150 k-points) on 4 vCPUs (AMD EPYC).", "r²SCAN relaxation (16 atoms, 36 k-points, 5 steps): 14 s on 4 vCPUs (AMD EPYC).", "r²SCAN single point with band energies (16 atoms, 36 k-points, bands at 72 k-points): 9 s on 16 vCPUs (AMD EPYC).", "r²SCAN single point with band energies, 2 runs (16 atoms, 36 k-points): 12 s (bands at 10 k-points) and 16 s (bands at 21 k-points) on 4 vCPUs (Intel Xeon).", "Together these used 7.7 vCPU-minutes."]}}